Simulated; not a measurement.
{"series": "on hydroxylated β-Ga₂O₃(010), with 5.8 terminal OH and 5.8 bridging OH per nm²: first GaL₃ binds at O–H and loses L as HL; then the grafted group loses L as HL to another O–H; and in this step the grafted group loses L as HL to another O–H", "what_changes": "the ligand L", "about": "These values are gathered from the members' own records, and the series may have further members that aren't given here. A pair of members is compared in the methods that have both. The methods disagree on it if two put it in opposite orders, each by more than any stated margin, and it's otherwise too close to tell if one is within that margin. Signs are counted likewise. A percentage is null where the mean size is within the margin. Agreement between methods doesn't show that they're right.", "quantities": [{"quantity": "the barrier from the lowest earlier minimum on the surface to the saddle, in eV", "methods_and_checks": ["Plane-wave PAW DFT on slabs in the DFT code, with no zero-point terms. A learned potential proposed the structures, r²SCAN+rVV10 converged them, and any other method is a single point on those. This sort of step missed our check against measurements. Against 4 measured apparent activation energies, of silanes with silica's OH and of water with Al–CH₃, with zero-point terms added, r²SCAN+rVV10 was off by 0.27 eV on average (31% of their mean size), and too low in 2. On the same structures the error was 0.26 eV (30%) in HSE06-D3(BJ), 0.28 eV (33%) in rev-vdW-DF2, 0.48 eV (56%) in RPBE. Of 5 differences over 0.3 eV between those cases, r²SCAN+rVV10 had the right sign in 3, and was off by 0.45 eV (55%) on average. One reference was measured in supercritical CO₂, and one is our slope through two measured rates. No barrier of a metal precursor, or on a nitride, was checked. As a rough test of energies, one molecule's ligand exchanges in r²SCAN+rVV10 released this share of a whole cycle's measured heat, which includes the film's condensation: 72% for Al₂O₃. RPBE has no dispersion term, so can put a state that dispersion binds, as it does a large adsorbed molecule, far too high. The methods' agreement is therefore also counted without it."], "members": [{"member": "Et", "r²SCAN+rVV10": 1.53, "HSE06-D3(BJ)": 1.59, "rev-vdW-DF2": 1.53, "RPBE": 1.54, "ωB97M-V": 1.71}, {"member": "Me", "r²SCAN+rVV10": 1.56, "HSE06-D3(BJ)": 1.61, "rev-vdW-DF2": 1.56, "RPBE": 1.49, "ωB97M-V": 1.75}], "agreement": {"margin": 0.03, "all methods but RPBE": {"on_each_member's_sign": {"agree": 2, "disagree": 0}, "on_each_pair's_order": {"agree": 0, "disagree": 0, "too_close_to_tell": 1}}, "all methods": {"on_each_member's_sign": {"agree": 2, "disagree": 0}, "on_each_pair's_order": {"agree": 0, "disagree": 1}}, "HSE06-D3(BJ) against r²SCAN+rVV10": {"on_each_member's_sign": {"agree": 2, "disagree": 0}, "on_each_pair's_order": {"agree": 0, "disagree": 0, "too_close_to_tell": 1}, "mean_difference": 0.055, "mean_absolute_difference_as_percent_of_the_mean_size": 3.6, "mean_absolute_difference_in_changes_between_members_as_percent_of_their_mean_size": 33.3}, "rev-vdW-DF2 against r²SCAN+rVV10": {"on_each_member's_sign": {"agree": 2, "disagree": 0}, "on_each_pair's_order": {"agree": 0, "disagree": 0, "too_close_to_tell": 1}, "mean_difference": 0.0, "mean_absolute_difference_as_percent_of_the_mean_size": 0.0, "mean_absolute_difference_in_changes_between_members_as_percent_of_their_mean_size": 0.0}, "ωB97M-V against r²SCAN+rVV10": {"on_each_member's_sign": {"agree": 2, "disagree": 0}, "on_each_pair's_order": {"agree": 0, "disagree": 0, "too_close_to_tell": 1}, "mean_difference": 0.185, "mean_absolute_difference_as_percent_of_the_mean_size": 12.0, "mean_absolute_difference_in_changes_between_members_as_percent_of_their_mean_size": 33.3}, "RPBE against r²SCAN+rVV10": {"on_each_member's_sign": {"agree": 2, "disagree": 0}, "on_each_pair's_order": {"agree": 0, "disagree": 0, "too_close_to_tell": 1}, "mean_difference": -0.03, "mean_absolute_difference_as_percent_of_the_mean_size": 2.6, "mean_absolute_difference_in_changes_between_members_as_percent_of_their_mean_size": 266.7}}}, {"quantity": "the largest rise on the whole way from the reactants to the products, any desorption included, in eV", "methods_and_checks": ["Plane-wave PAW DFT on slabs in the DFT code, with no zero-point terms. A learned potential proposed the structures, r²SCAN+rVV10 converged them, and any other method is a single point on those. This sort of step missed our check against measurements. Against 4 measured apparent activation energies, of silanes with silica's OH and of water with Al–CH₃, with zero-point terms added, r²SCAN+rVV10 was off by 0.27 eV on average (31% of their mean size), and too low in 2. On the same structures the error was 0.26 eV (30%) in HSE06-D3(BJ), 0.28 eV (33%) in rev-vdW-DF2, 0.48 eV (56%) in RPBE. Of 5 differences over 0.3 eV between those cases, r²SCAN+rVV10 had the right sign in 3, and was off by 0.45 eV (55%) on average. One reference was measured in supercritical CO₂, and one is our slope through two measured rates. No barrier of a metal precursor, or on a nitride, was checked. As a rough test of energies, one molecule's ligand exchanges in r²SCAN+rVV10 released this share of a whole cycle's measured heat, which includes the film's condensation: 72% for Al₂O₃. RPBE has no dispersion term, so can put a state that dispersion binds, as it does a large adsorbed molecule, far too high. The methods' agreement is therefore also counted without it."], "members": [{"member": "Et", "r²SCAN+rVV10": 1.53, "HSE06-D3(BJ)": 1.59, "rev-vdW-DF2": 1.53, "RPBE": 1.54, "ωB97M-V": 1.71}, {"member": "Me", "r²SCAN+rVV10": 1.56, "HSE06-D3(BJ)": 1.61, "rev-vdW-DF2": 1.56, "RPBE": 1.49, "ωB97M-V": 1.75}], "agreement": {"margin": 0.03, "all methods but RPBE": {"on_each_member's_sign": {"agree": 2, "disagree": 0}, "on_each_pair's_order": {"agree": 0, "disagree": 0, "too_close_to_tell": 1}}, "all methods": {"on_each_member's_sign": {"agree": 2, "disagree": 0}, "on_each_pair's_order": {"agree": 0, "disagree": 1}}, "HSE06-D3(BJ) against r²SCAN+rVV10": {"on_each_member's_sign": {"agree": 2, "disagree": 0}, "on_each_pair's_order": {"agree": 0, "disagree": 0, "too_close_to_tell": 1}, "mean_difference": 0.055, "mean_absolute_difference_as_percent_of_the_mean_size": 3.6, "mean_absolute_difference_in_changes_between_members_as_percent_of_their_mean_size": 33.3}, "rev-vdW-DF2 against r²SCAN+rVV10": {"on_each_member's_sign": {"agree": 2, "disagree": 0}, "on_each_pair's_order": {"agree": 0, "disagree": 0, "too_close_to_tell": 1}, "mean_difference": 0.0, "mean_absolute_difference_as_percent_of_the_mean_size": 0.0, "mean_absolute_difference_in_changes_between_members_as_percent_of_their_mean_size": 0.0}, "ωB97M-V against r²SCAN+rVV10": {"on_each_member's_sign": {"agree": 2, "disagree": 0}, "on_each_pair's_order": {"agree": 0, "disagree": 0, "too_close_to_tell": 1}, "mean_difference": 0.185, "mean_absolute_difference_as_percent_of_the_mean_size": 12.0, "mean_absolute_difference_in_changes_between_members_as_percent_of_their_mean_size": 33.3}, "RPBE against r²SCAN+rVV10": {"on_each_member's_sign": {"agree": 2, "disagree": 0}, "on_each_pair's_order": {"agree": 0, "disagree": 0, "too_close_to_tell": 1}, "mean_difference": -0.03, "mean_absolute_difference_as_percent_of_the_mean_size": 2.6, "mean_absolute_difference_in_changes_between_members_as_percent_of_their_mean_size": 266.7}}}, {"quantity": "the reaction energy, in eV", "methods_and_checks": ["Plane-wave PAW DFT on slabs in the DFT code, with no zero-point terms. A learned potential proposed the structures, r²SCAN+rVV10 converged them, and any other method is a single point on those. This sort of step missed our check against measurements. Against 4 measured apparent activation energies, of silanes with silica's OH and of water with Al–CH₃, with zero-point terms added, r²SCAN+rVV10 was off by 0.27 eV on average (31% of their mean size), and too low in 2. On the same structures the error was 0.26 eV (30%) in HSE06-D3(BJ), 0.28 eV (33%) in rev-vdW-DF2, 0.48 eV (56%) in RPBE. Of 5 differences over 0.3 eV between those cases, r²SCAN+rVV10 had the right sign in 3, and was off by 0.45 eV (55%) on average. One reference was measured in supercritical CO₂, and one is our slope through two measured rates. No barrier of a metal precursor, or on a nitride, was checked. As a rough test of energies, one molecule's ligand exchanges in r²SCAN+rVV10 released this share of a whole cycle's measured heat, which includes the film's condensation: 72% for Al₂O₃. RPBE has no dispersion term, so can put a state that dispersion binds, as it does a large adsorbed molecule, far too high. The methods' agreement is therefore also counted without it."], "members": [{"member": "Et", "r²SCAN+rVV10": 0.63, "HSE06-D3(BJ)": 0.65, "rev-vdW-DF2": 0.54, "RPBE": -0.02, "ωB97M-V": 0.66}, {"member": "Me", "r²SCAN+rVV10": 0.62, "HSE06-D3(BJ)": 0.63, "rev-vdW-DF2": 0.52, "RPBE": 0.09, "ωB97M-V": 0.66}], "agreement": {"margin": 0.03, "all methods but RPBE": {"on_each_member's_sign": {"agree": 2, "disagree": 0}, "on_each_pair's_order": {"agree": 0, "disagree": 0, "too_close_to_tell": 1}}, "all methods": {"on_each_member's_sign": {"agree": 1, "disagree": 0, "too_close_to_tell": 1}, "on_each_pair's_order": {"agree": 0, "disagree": 0, "too_close_to_tell": 1}}, "HSE06-D3(BJ) against r²SCAN+rVV10": {"on_each_member's_sign": {"agree": 2, "disagree": 0}, "on_each_pair's_order": {"agree": 0, "disagree": 0, "too_close_to_tell": 1}, "mean_difference": 0.015, "mean_absolute_difference_as_percent_of_the_mean_size": 2.4, "mean_absolute_difference_in_changes_between_members_as_percent_of_their_mean_size": null}, "rev-vdW-DF2 against r²SCAN+rVV10": {"on_each_member's_sign": {"agree": 2, "disagree": 0}, "on_each_pair's_order": {"agree": 0, "disagree": 0, "too_close_to_tell": 1}, "mean_difference": -0.095, "mean_absolute_difference_as_percent_of_the_mean_size": 15.2, "mean_absolute_difference_in_changes_between_members_as_percent_of_their_mean_size": null}, "ωB97M-V against r²SCAN+rVV10": {"on_each_member's_sign": {"agree": 2, "disagree": 0}, "on_each_pair's_order": {"agree": 0, "disagree": 0, "too_close_to_tell": 1}, "mean_difference": 0.035, "mean_absolute_difference_as_percent_of_the_mean_size": 5.6, "mean_absolute_difference_in_changes_between_members_as_percent_of_their_mean_size": null}, "RPBE against r²SCAN+rVV10": {"on_each_member's_sign": {"agree": 1, "disagree": 0, "too_close_to_tell": 1}, "on_each_pair's_order": {"agree": 0, "disagree": 0, "too_close_to_tell": 1}, "mean_difference": -0.59, "mean_absolute_difference_as_percent_of_the_mean_size": 94.4, "mean_absolute_difference_in_changes_between_members_as_percent_of_their_mean_size": null}}}]}